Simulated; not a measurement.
{"formula": "SrMgPt2Ge2", "space_group": "P-3m1", "property": "orbital make-up of the electronic states", "method": {"name": "r²SCAN, with Löwdin's projections of the states", "program": "our DFT code", "known_error": "In our tests on 61 crystals, our DFT code and VASP agreed within 0.05 eV on a centre and 1 point on a share nine times in ten, but another choice of orbitals often changes a share by 10 to 60% of itself, and typically moves a centre by 0.1 eV, or by 0.3 for an early metal's d and 0.7 for a metal's p."}, "notes": ["Our DFT code projects the states on free atoms' orbitals, made orthogonal by Löwdin's method, and our own script averages over energy, so counts and shares are approximate.", "A shell's centre is the mean energy of the middle 80% of its filled states, over all its element's atoms, and its marks are the means around their 10% and 90% points. Its count includes its share of the bonds, so a formally empty shell has one too.", "Energies are from the Fermi level, and states are counted down to −12 eV, or −17 for Ge 4s and Ge 4p. A shell may have gaps between its marks, so its centre is a mean and needn't be a level. Weight in a distant band can pull a mark far out, and the centre too.", "Densities of states are of both spins, and are converged to about 5%, except beside narrow peaks and in dips. Those at the Fermi level are averaged over about 0.1 eV, so beside a steep edge they take in its tail.", "The rest of the states lies in shells that aren't named, such as most elements' outer s, or in no orbital, as between the atoms. Most metals' empty p shells aren't projected on, so their neighbours' counts and shares take in part of that weight.", "The empty d shell of Sr is projected on for the shares, and not for the counts.", "The d shell of Sr is wide enough to take in part of the neighbours' states, so its weight at the Fermi level can be too high.", "These states are calculated without spin–orbit coupling, which would split Pt 5d."], "values": {"filled_shells": {"Pt 5d": {"electrons_per_atom": 9.2, "centre_eV": -3.59, "lower_mark_eV": -5.3, "upper_mark_eV": -2.0}, "Ge 4s": {"electrons_per_atom": 1.6, "centre_eV": -9.0, "lower_mark_eV": -10.7, "upper_mark_eV": -2.8}, "Ge 4p": {"electrons_per_atom": 3.3, "centre_eV": -3.42, "lower_mark_eV": -6.0, "upper_mark_eV": -0.5}}, "states_at_the_fermi_level_per_eV_per_atom": 0.38, "mean_states_per_eV_per_atom_in_ranges_from_the_fermi_level": {"−1.5 to 0 eV": 0.42, "−0.3 to 0 eV": 0.41, "0 to 0.3 eV": 0.34, "0 to 1.5 eV": 0.32}, "shares_at_the_fermi_level_percent": {"Ge 4p": 51, "Pt 5d": 23, "Sr 4d": 13, "Ge 4s": 3, "the rest": 11}, "states_at_the_fermi_level_per_eV_per_atom_of_its_element": {"Sr 4d": 0.29, "Pt 5d": 0.26, "Ge 4s": 0.033, "Ge 4p": 0.58}}, "structure": {"cell": {"a": 4.345, "c": 7.362}, "sites": [["Sr", "1a", 0, 0, 0], ["Mg", "1b", 0, 0, 0.5], ["Pt", "2d", "1/3", "2/3", 0.3206], ["Ge", "2d", "1/3", "2/3", 0.6975]], "relaxed_in": "r²SCAN", "starting_structure": "a calculated one from the Alexandria database"}, "ground_state": {"method": "r²SCAN", "program": "our DFT code", "energy_above_hull_meV_per_atom": 0, "magnetic_order": "none"}, "notes_on_the_results": {"notes": ["Within 1.5 eV of the Fermi level the density of states, per eV and atom and averaged over about 0.1 eV, is highest (0.47) at −0.55 eV. Within 1.5 eV of the Fermi level it is lowest (0.29) at +0.90 eV."]}, "run_times": {"this_property": ["Our DFT code, r²SCAN single point with density of states, 2 runs (6 atoms, 500 k-points, 2,916-point k-mesh for the density of states): 12 to 13 s each on 16 vCPUs (AMD EPYC).", "Of these, the runs added for the analysis of the shells (methods run: r²SCAN) used 3.2 vCPU-minutes.", "Of these, the runs added for the analysis of the Fermi level (methods run: r²SCAN) used 3.5 vCPU-minutes.", "A calculation may also rest on runs that weren't added for it."]}}